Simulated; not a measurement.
{"formula": "Pd(O2)F2", "space_group": "P-1", "property": "band gap under pressure", "method": {"name": "r²SCAN+rVV10, from cells of slightly less and more volume with the shape and atoms relaxed, at 0 K", "program": "dft", "known_error": "In our tests of r²SCAN on nine mostly stiff crystals without moments, the gap's dE/d ln V was on average 1.0 eV from the measured one and its dE/dP 7 meV per GPa, though a soft crystal's error per GPa can be many times that."}, "notes": ["Its molecules, chains or layers are only weakly bound to one another, so the modulus, and any slope per GPa, is rough.", "The remaining notes are on the crystal's structure and ground state.", "In our tests on compounds of Rh, Ir, Pd, Pt or Au with oxygen or a halogen, the gap in r²SCAN+rVV10 was typically 30 to 50% narrower than HSE06's, which may itself be too wide."], "caution": "Some of these results are doubtful; see the notes after them.", "values": {"gap_slope_with_pressure_meV_per_GPa": -14.3, "gap_slope_with_log_volume_eV": 0.47, "least_direct_gap_slope_with_log_volume_eV": 0.08, "hydrostatic_bulk_modulus_GPa": 32.7}, "structure": {"cell": {"a": 4.662, "b": 5.379, "c": 5.635, "alpha": 69.4, "beta": 87.44, "gamma": 68.46}, "sites": [["Pd", "2i", 0.0191, 0.1865, 0.1576], ["O", "2i", 0.1835, 0.6844, 0.5704], ["O", "2i", 0.3113, 0.8507, 0.4297], ["F", "2i", 0.2237, 0.0444, 0.8658], ["F", "2i", 0.2573, 0.4346, 0.1363]], "relaxed_in": "r²SCAN+rVV10", "starting_structure": "a calculated one from the Alexandria database"}, "ground_state": {"method": "r²SCAN+rVV10", "program": "dft", "energy_above_hull_meV_per_atom": 39, "band_gap_eV": 1.18, "magnetic_order": "none"}, "notes_on_the_results": {"notes": ["With 2% less and more volume (steps of 0.02 in ln V), and the shape and atoms relaxed, the pressure changes by +0.72 and −0.59 GPa, which is a bulk modulus of 32.7 GPa. Each 1% of volume changes a by 0.64%, b by 0.24% and c by 0.12%, and the angles too.", "The r²SCAN+rVV10 gap changes by −9 meV when squeezed and by +9 meV when stretched, so dE/d ln V is 0.47 eV and dE/dP is −14.3 meV per GPa.", "The least direct gap changes by −1 meV when squeezed and by +2 meV when stretched, so its dE/d ln V is 0.08 eV and its dE/dP is −2.5 meV per GPa.", "A slope of under 1 eV in the volume is within the method's error, so even its sign is unsure."]}, "run_times": {"this_property": ["r²SCAN+rVV10 relaxation in a fixed cell, 11 runs (10 atoms, 336 k-points): from 12 s (1 step) to 33 s (6 steps) on 16 vCPUs (AMD EPYC), summing to 3.9 min.", "r²SCAN+rVV10 single point with band energies, 3 runs (10 atoms, 80 k-points): from 7 s (bands at 129 k-points) to 8 s (bands at 149 k-points) on 16 vCPUs (AMD EPYC), summing to 23 s.", "Together these used 69 vCPU-minutes."]}}